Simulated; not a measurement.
{"formula": "Y3AmS6", "space_group": "P2_1/m", "property": "magnetic ground state among collinear orders", "method": {"name": "r²SCAN", "program": "dft", "known_error": "On compounds of Ce, Yb and the actinides in our tests, it told rightly whether a magnet has a net moment or is an antiferromagnet in 29 of 41, and gave moments to 30 of 43 that have no magnetic order."}, "notes": ["The moments are spins alone, and a site's is that within a sphere whose radius is about 0.4 of its atom's shortest bond.", "A label such as S3 counts that element's sites, in the structure's order.", "The values with spin–orbit coupling rest on a further run, with no atom moved and the spins started along c. All the others leave it out.", "Nearly all the compounds of Am from which the hull is built are copies of like elements' compounds, so a missing competing phase is likelier than usual.", "A partly filled 5f shell has several states in r²SCAN, and a calculation can end in one that is up to 0.1 eV per atom above the lowest, with another gap and another ranking of the magnetic orders. In our tests against measurement, r²SCAN bound trivalent americium too weakly, by about 0.8 eV for each Am atom, and tetravalent by 0.4. So it can make americium divalent where it really isn't.", "The moments on americium are the spins alone, without the orbital moment. In trivalent americium, the usual kind, the orbital moment cancels the spin, so americium may really have no moment.", "r²SCAN puts the filled 5f levels of americium too high and the empty ones too low, so the real gap may be much wider than r²SCAN's."], "caution": "Some of these results are doubtful; see the notes after them.", "values": {"magnetic_order": "ferromagnetic", "kind_of_order_is_decided_in_this_method": false, "net_moment_μB_per_formula_unit": 6.0, "magnetisation_T": 0.3, "site_moments_μB": {"Am": 5.93, "S3": -0.13, "S4": -0.03, "S5": -0.03, "S6": -0.06}, "with_spin_orbit": {"sizes_of_spin_moments_μB": {"Am": 5.72}, "net_spin_moment_μB_per_formula_unit": 5.84}, "without_it_on_the_same_k_points": {"sizes_of_spin_moments_μB": {"Am": 5.93}, "net_spin_moment_μB_per_formula_unit": 6.0}}, "structure": {"cell": {"a": 11.097, "b": 3.98, "c": 11.282, "beta": 108.64}, "sites": [["Y", "2e", 0.0632, 0.25, 0.167], ["Y", "2e", 0.3402, 0.25, 0.9162], ["Y", "2e", 0.8205, 0.25, 0.4962], ["Am", "2e", 0.4518, 0.25, 0.3127], ["S", "2e", 0.0229, 0.25, 0.3879], ["S", "2e", 0.1027, 0.25, 0.9377], ["S", "2e", 0.3826, 0.25, 0.5398], ["S", "2e", 0.5816, 0.25, 0.9032], ["S", "2e", 0.6947, 0.25, 0.2486], ["S", "2e", 0.7598, 0.25, 0.7246]], "relaxed_in": "r²SCAN", "starting_structure": "a guess, made by putting other elements into another crystal's structure, with its cell estimated from like compounds, by learned potentials and a fit to DFT's volumes"}, "ground_state": {"method": "r²SCAN", "program": "dft", "energy_above_hull_meV_per_atom": 16}, "notes_on_the_results": {"notes": ["By their coarse meshes of k-points, the list's energies can be several meV off.", "The magnetic order is undecided, since the lowest states are too close to rank with confidence. One of them has opposed spins and no net moment, and the values are for another.", "This is the lowest state found from ten collinear starts. The list's distances and energies, per Am, are from rougher runs with fewer k-points, on the structure relaxed from parallel spins. With the full k-points, and relaxed only where that promised a gain, the best other state lies 0.3 meV per Am higher. The list leaves out further states, from +21 up."]}}